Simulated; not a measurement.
{"formula": "V4SnC2S", "space_group": "P-6m2", "property": "magnetic moments under pressure", "method": {"name": "r²SCAN, from cells of slightly less and more volume with the shape and atoms relaxed, at 0 K", "program": "dft", "known_error": "In our tests of r²SCAN on three strongly magnetic metals, the net moment's fall with pressure was within 12% of the measured one in two of them, but three times too small in YFe₂, and in 29 crystals whose d ln m/d ln V was 1 or more, another meta-GGA found no magnetic order in half, and typically differed by a factor of two in the rest."}, "notes": ["The values leave out spin–orbit coupling.", "The remaining notes are on the crystal's structure and ground state.", "r²SCAN can give a metal moments that are too large, or that the real one lacks, and can choose the wrong order."], "structure": {"cell": {"a": 3.111, "c": 11.827}, "sites": [["V", "2g", 0, 0, 0.3622], ["V", "2h", "1/3", "2/3", 0.1924], ["Sn", "1a", 0, 0, 0], ["C", "2i", "2/3", "1/3", 0.2727], ["S", "1d", "1/3", "2/3", 0.5]], "relaxed_in": "r²SCAN", "starting_structure": "a calculated one from the Open Quantum Materials Database"}, "values": {"log_moment_slope_with_log_volume": 6.83, "hydrostatic_bulk_modulus_GPa": 163}, "ground_state": {"method": "r²SCAN", "program": "dft", "energy_above_hull_meV_per_atom": 83, "magnetic_order": "antiferromagnetic"}, "notes_on_the_results": {"notes": ["With 2% less and more volume (steps of 0.02 in ln V), and the shape and atoms relaxed, in the same magnetic order, the pressure changes by +3.47 and −3.06 GPa, which is a bulk modulus of 163 GPa. Each 1% of volume changes a by 0.34% and c by 0.32%.", "The integral of the spin density's size, which is 0.33 μB per atom, changes by −12.73% when squeezed and by +14.57% when stretched, so d ln m/d ln V is 6.83."]}, "run_times": {"this_property": ["r²SCAN relaxation in a fixed cell, 5 runs (16 atoms, 768 k-points, spin-polarised): from 26 s (1 step) to 51 s (4 steps) on 16 vCPUs (AMD EPYC), summing to 3.3 min."]}}